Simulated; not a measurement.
{"formula": "GaCr2Te4", "space_group": "Fd-3m", "property": "Bader charges", "method": {"name": "r²SCAN+rVV10, with Bader's analysis of the density", "program": "our DFT code", "known_error": "In our tests on over 100 crystals, our DFT code's and VASP's mean charges of an element differed by 0.01 e in the median, and by about 0.3 e at most, in perchlorates, where our DFT code's match a calculation with all the electrons."}, "notes": ["A Bader charge is not an oxidation state: in a salt it's usually smaller, and in an alloy it also counts how the atoms share the space.", "Our own script averages the atoms' charges, and gives any maximum of the density on a bond between two like atoms of a non-metal or metalloid to those atoms.", "Electrons between the atoms, as in an electride, count as an atom's unless the density has a maximum there.", "The values leave out spin–orbit coupling.", "The remaining notes are on the crystal's structure and ground state.", "r²SCAN+rVV10 can give a metal moments that are too large, or that the real one lacks, and can choose the wrong order."], "values": {"mean_charges_e": {"Ga": 0.62, "Cr": 1.0, "Te": -0.65}, "mean_basin_volumes_Å3": {"Ga": 19.9, "Cr": 12.6, "Te": 36.0}}, "structure": {"origin_choice": 2, "cell": {"a": 11.475}, "sites": [["Ga", "8a", 0.125, 0.125, 0.125], ["Cr", "16d", 0.5, 0.5, 0.5], ["Te", "32e", 0.2599, 0.2599, 0.2599]], "relaxed_in": "r²SCAN+rVV10", "starting_structure": "a calculated one from the Alexandria database"}, "ground_state": {"method": "r²SCAN+rVV10", "program": "our DFT code", "energy_above_hull_meV_per_atom": 31, "magnetic_order": "ferromagnetic"}, "run_times": {"this_property": ["Our DFT code, r²SCAN+rVV10 single point with Bader charges (14 atoms, 6×6×6 k-mesh, spin-polarised): 35 s on 16 vCPUs (Intel Xeon)."]}}